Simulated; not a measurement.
{"formula": "CeAl2", "space_group": "Fd-3m", "property": "the elastic constants, and the bulk, shear and Young's moduli", "method": {"name": "small strains, starting from the crystal as relaxed in r²SCAN+D4", "program": "our DFT code", "run_in": "r²SCAN+D4", "as_run": ["Our DFT code strained the relaxed crystal, in r²SCAN+D4."], "in_general": "The cell is strained slightly along each independent direction, its atoms are relaxed, and the elastic constants are read from the stresses, in the ground state's own method and magnetic order. The moduli are Hill's means for a dense polycrystal at 0 K. They say how a perfect crystal gives at first, and nothing of when it yields or breaks. Our DFT code, VASP or ABINIT gives the forces and stresses, and our own scripts fit the constants to them. Outside our DFT code they also relax the atoms, and they correct VASP's stress for its cutoff."}, "notes": ["Our DFT code strained the relaxed crystal, in r²SCAN+D4."], "caution": "Some of these results are doubtful; see the notes after them.", "structure": {"origin_choice": 2, "cell": {"a": 7.957}, "sites": [["Ce", "8a", 0.125, 0.125, 0.125], ["Al", "16d", 0.5, 0.5, 0.5]], "relaxed_in": "r²SCAN+D4", "starting_structure": "a measured one from the Crystallography Open Database"}, "values": {"bulk_modulus_in_GPa": null, "shear_modulus_in_GPa": null, "Young's_modulus_in_GPa": null}, "notes_on_the_results": {"notes": ["Stiffness: no reliable result. The energy jumps in a strained cell, as it does where the electrons end in another state, so the stresses give no reliable elastic constants.", "A linear fit to the stresses all the same gives, in GPa, C₁₁ = 128, C₁₂ = 37.7, C₄₄ = 44.8 (atoms relaxed under strains of about 2%, averaged over magnetic domains). Hill's mean of those gives a bulk modulus of 67.7 GPa and a shear modulus of 44.9 GPa. These numbers may be far off, and don't count as results."]}, "run_times": {"this_calculation": ["Our DFT code, r²SCAN+D4 relaxation in a fixed cell for the elastic constants, 7 runs (24 atoms, 648 k-points, spin-polarised): from 5.2 min (3 steps) to 41 min (4 steps) on 16 vCPUs, summing to 2.3 h.", "Our DFT code, r²SCAN+D4 relaxation in a fixed cell for the elastic constants, with its SCF unconverged, 2 runs (24 atoms, 648 k-points, spin-polarised): 23 to 67 min each on 16 vCPUs.", "dftd4, D4 dispersion coefficients under strain (24 atoms): 2 s on 4 vCPUs (AMD EPYC).", "Together these used 61 vCPU-hours."]}}